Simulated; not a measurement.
{"formula": "WTe2", "space_group": "Pmn2_1", "property": "dilute substitutional solute", "of": {"solute": "Ba"}, "method": {"name": "r²SCAN+rVV10 supercell, relaxed in a fixed cell and corrected for its strain", "program": "dft", "known_error": "In pure non-magnetic metals, plain r²SCAN missed 22 measured heats of solution by 0.13 eV on average and up to 0.5, 32 changes of volume by 0.6 Å³ and up to 3.8, with transition metals' the worst, and 18 bindings with a vacancy by 0.07 eV and up to 0.2, and all three heats at saturation were 0.3 to 0.7 eV too high; no compound was checked."}, "notes": ["One atom of Ba took the place of one of Te or W in a supercell of 48 atoms that repeats every 9.4 Å, and the atoms were relaxed in the fixed cell. Each of six unlike sites was calculated.", "No site between the atoms was calculated. Each relaxation kept its starting symmetry, so a lower form with less would have been missed. Zero-point motion and the entropy of vibrations are left out.", "An element's sites are numbered in the order in which the structure lists them.", "The values leave out spin–orbit coupling."], "caution": "Some of these results are doubtful; see the notes after them.", "structure": {"cell": {"a": 3.5, "b": 6.278, "c": 14.383}, "sites": [["W", "2a", 0, 0.0565, 0], ["W", "2a", 0, 0.5882, 0.4853], ["Te", "2a", 0, 0.1921, 0.3914], ["Te", "2a", 0, 0.3144, 0.8481], ["Te", "2a", 0, 0.6603, 0.0938], ["Te", "2a", 0, 0.8453, 0.6371]], "relaxed_in": "r²SCAN+rVV10", "starting_structure": "a calculated one from the Materials Project"}, "values": {"replaces": "Te", "site": ["Te", "2a", 0, 0.6603, 0.0938], "heat_of_solution_from_its_element_eV": -1.05, "chemical_potential_of_the_replaced_atom_for_that_heat_from_its_element_eV": -0.17, "heat_of_solution_at_saturation_eV": 3.0, "change_of_volume_Å3_per_solute_atom": 6.3}, "ground_state": {"method": "r²SCAN+rVV10", "program": "dft", "energy_above_hull_meV_per_atom": 0, "magnetic_order": "none"}, "notes_on_the_results": {"notes": ["Its heat of solution on Te3 is −1.05 eV, counted from bcc Ba (space group Im-3m), so dissolving it gives off heat. That is for the growth of the host that favours the solute most, with a chemical potential, counted from the element at 0 K, of −0.17 eV for Te, in equilibrium with elemental W. It would be −0.89 eV on Te1, −0.76 eV on Te4, −0.76 eV on Te2, 0.83 eV on W2 and 0.83 eV on W1, in the growth that favours each. So those differences aren't site preferences. In a growth in which the host is poorest in Te, the Ba prefers the site of Te3 to that of W2 by 2.22 eV. In a growth in which the host is poorest in W, the Ba prefers the site of Te3 to that of W2 by 1.71 eV. At saturation the heat on Te3 is 3.00 eV, with chemical potentials, counted from the elements at 0 K, of −4.06 eV for Ba and −0.17 eV for Te, in equilibrium with elemental W and solid BaTe from the Materials Project. The higher that is, the less dissolves.", "Relaxing moves the nearest atoms: 3 W by between 0.10 Å inwards and 0.37 Å outwards. By the cell's stress and the host's bulk modulus, each atom of Ba would swell the crystal by 6.3 Å³, or 24% of a mean atom's volume. No moment was put on the solute.", "With the Ba on W2, a check fails. Of the 30 atoms over 5.1 Å away, it moves 5 by more than the 0.5 Å that is allowed. The largest such move is Te's 0.77 Å, so the supercell may be too small for it, or the crystal unstable. With the Ba on W1, a check fails. Of the 30 atoms over 5.1 Å away, it moves 2 by more than the 0.5 Å that is allowed. The largest such move is Te's 0.56 Å, so the supercell may be too small for it, or the crystal unstable. That bears on no value, but does on any figure above for that site or pair.", "Only the neutral solute was calculated. The host's bands only touch or overlap slightly, so the real crystal may have a gap, and a charged solute may then cost less.", "The remaining notes are on the crystal's structure and ground state.", "The ground state's bands, in r²SCAN+rVV10, touch or overlap only slightly, and that functional can close a real gap."]}, "run_times": {"this_property": ["Choice of a supercell: 2 s on 16 vCPUs (AMD EPYC).", "r²SCAN+rVV10 single point, 19 runs: from 22 s (12 atoms, 432 k-points) to 2.4 min (48 atoms, 108 k-points) on 16 vCPUs (AMD EPYC), summing to 29 min.", "r²SCAN+rVV10 relaxation in a fixed cell, 12 runs (48 atoms, 16 k-points): from 47 s (5 steps) to 2.1 min (15 steps) on 16 vCPUs (AMD EPYC), summing to 17 min.", "Together these used 12 vCPU-hours.", "Its runs, timed or not, include those on the perfect crystal, but not any shared ones behind its elements' energies and its competing phases."]}}